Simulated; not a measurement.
{"formula": "CaCu2Sn", "space_group": "P6_3/mmc", "property": "Mössbauer parameters", "of": {"nucleus": "119Sn"}, "method": {"name": "r²SCAN", "program": "dft", "known_error": "In our tests its isomer shifts missed 27 measured ones by 0.12 mm/s on average, and its splittings were typically a quarter off, and too large for tin(II)."}, "notes": ["The parameters are for atoms at rest. Velocities are for the γ ray of 23.87 keV. The splitting has the sign of eQVzz, for the excited level's tabulated quadrupole moment Q of −132 mb (Stone, IAEA, INDC(NDS)-0833, 2021).", "The isomer shift is against CaSnO₃ or SnO₂, from the density at the nucleus by a straight line that is fitted to the measured shifts of 27 sites. How well it ranks similar crystals hasn't been tested.", "Spin–orbit coupling is left out, which can move the gradients at and beside Sn. In our tests it moved some heavy elements' by next to nothing, and Bi's in Bi₂Se₃ by over half."], "structure": {"cell": {"a": 4.389, "c": 9.884}, "sites": [["Ca", "2c", "1/3", "2/3", 0.25], ["Cu", "4f", "1/3", "2/3", 0.5528], ["Sn", "2a", 0, 0, 0]], "relaxed_in": "r²SCAN", "starting_structure": "a guess, made by putting other elements into a known structure and scaling its cell"}, "values": {"sites": {"Sn": {"isomer_shift_mm_per_s": 1.53, "quadrupole_splitting_mm_per_s": -0.55, "Vzz_1e21_V_per_m2": 6.61, "asymmetry": 0, "Vzz_axis": "along c"}}}, "ground_state": {"method": "r²SCAN", "program": "dft", "energy_above_hull_meV_per_atom": 112, "magnetic_order": "none"}, "notes_on_the_results": {"notes": ["By Löwdin's projections, Sn's valence shell holds 1.44 s and 3.65 p electrons, of which the p orbital along the axis of Vzz holds 1.26 electrons, and the two across it 1.19 each on average. These counts move charge from anions to cations, so they compare only between sites with like neighbours, and to about 0.03 electron. In our tests an imbalance of under 0.2 electron followed the gradient poorly. In a few test crystals an s electron was worth about +3.6 mm/s of shift, and a p electron −0.4."]}, "run_times": {"this_property": ["r²SCAN single point with electric field gradients (8 atoms, 3,249 k-points): 12 s on 16 vCPUs (AMD EPYC).", "r²SCAN single point with electric field gradients (8 atoms, 1,575 k-points): 16 s on 4 vCPUs (AMD EPYC).", "r²SCAN single point (8 atoms, 605 k-points): 11 s on 4 vCPUs (AMD EPYC).", "Together these used 5.0 vCPU-minutes."]}}